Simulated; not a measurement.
{"formula": "NpP2O7", "space_group": "Pa-3", "property": "band gap", "method": {"name": "HSE06, without phonons or spin–orbit coupling", "program": "dft", "known_error": "We have no test on such magnets, and in our tests on four magnetic dioxides of actinides HSE06 missed the measured gap by 0.3 eV on average."}, "notes": ["The least direct gap is taken within one spin.", "Spin–orbit coupling, which is left out, splits a partly filled f shell, and may change this gap markedly.", "The remaining notes are on the crystal's structure and ground state.", "A partly filled 5f shell has several states in r²SCAN, and a calculation can end in one that is up to 0.1 eV per atom above the lowest, with another gap and another ranking of the magnetic orders.", "The ground state's moments on neptunium are the spins alone, without the orbital moments that spin–orbit coupling brings. The real moments on neptunium, and their order, may be quite different, or they may vanish.", "r²SCAN puts the filled 5f levels of neptunium too high and the empty ones too low, so the real gap may be much wider than r²SCAN's, as it was by 1.5 to 2 eV in our tests of three dioxides.", "r²SCAN can choose the wrong magnetic order, or give one to a crystal that really has none."], "caution": "The crystal's structure or ground state is in some doubt; see the notes after the results.", "structure": {"cell": {"a": 8.819}, "sites": [["Np", "4a", 0, 0, 0], ["P", "8c", 0.3969, 0.3969, 0.3969], ["O", "4b", 0.5, 0.5, 0.5], ["O", "24d", 0.0552, 0.7345, 0.4255]], "relaxed_in": "r²SCAN", "starting_structure": "a guess, made by putting other elements into another crystal's structure, and relaxing or resizing it with learned potentials"}, "values": {"band_gap_eV": 3.79, "gap_type": "indirect", "valence_top_at": "Γ", "conduction_bottom_at": "R", "least_direct_gap_eV": 3.86, "least_direct_gap_at": "Γ", "band_gap_with_spin_orbit_eV": null}, "ground_state": {"method": "r²SCAN", "program": "dft", "energy_above_hull_meV_per_atom": 20, "band_gap_eV": 1.72, "band_gap_with_spin_orbit_eV": 1.6, "magnetic_order": "ferromagnetic", "kind_of_order_is_decided_in_this_method": false}, "notes_on_the_results": {"notes": ["Both edges belong to the majority spin.", "HSE06 with spin–orbit coupling isn't set up here for magnets. The change that the coupling makes in r²SCAN would leave a gap of 3.67 eV, but what it does to this partly filled shell there needn't hold in HSE06.", "The remaining notes are on the crystal's structure and ground state.", "The crystal lies 20 meV per atom above another structure of this formula, one built by analogy with a form of HfP₂O₇, in space group P2_1/c.", "The magnetic order is undecided, since the lowest states are too close to rank with confidence.", "The gap depends on the order: in r²SCAN and on the same k-points, another state, with opposed spins and no net moment, has a gap that is 0.11 eV wider.", "The ground state's band edges weren't searched for again with spin–orbit coupling, so its gap with that may be too wide."]}, "run_times": {"this_property": ["HSE06 single point with band energies, 2 runs (40 atoms, 3×3×3 k-mesh, bands at 4 k-points, spin-polarised): 5.3 to 9.2 min each on 32 vCPUs.", "PBEsol+U single point, 4 runs (40 atoms, 4 k-points, spin-polarised): 33 s to 10 min each on 4 vCPUs (Intel Xeon), summing to 21 min.", "PBEsol+U search for the lowest filling of the orbitals (40 atoms, 4 k-points, spin-polarised, light settings): 25 min on 4 vCPUs (Intel Xeon).", "Together these used 11 vCPU-hours."]}}